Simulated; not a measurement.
{"formula": "Gd11Ni4In9", "space_group": "Cmmm", "property": "Mössbauer parameters", "of": {"nucleus": "155Gd"}, "method": {"name": "r²SCAN", "program": "dft", "known_error": "In our tests its isomer shifts missed 17 measured ones by 0.02 mm/s on average, of a range of 0.7."}, "notes": ["The parameters are for atoms at rest. Velocities are for the γ ray of 86.5 keV. The coupling is eQVzz, for the ground level's tabulated quadrupole moment Q of +1270 mb (Stone, IAEA, INDC(NDS)-0833, 2021). A site's number counts its element's sites in the structure's order.", "The isomer shift is against a source in SmPd₃, from the density at the nucleus by a straight line that is fitted to the measured shifts of 17 sites. Thirteen of those sites are in closely related silicides, and none is in an oxide. In our tests on three metals, Vzz was 0.4 to 1.6 times the measured one.", "Spin–orbit coupling is left out, which can move the gradients at and beside Gd and In. In our tests it moved some heavy elements' by next to nothing, and Bi's in Bi₂Se₃ by over half.", "The gradients are those of the magnetic state, whose order, uneven filling of the orbitals or slight distortion can give a site a gradient or an asymmetry that the structure's symmetry forbids.", "Where the asymmetry is near 1, the signs and Vzz's axis say little.", "The remaining notes are on the crystal's structure and ground state.", "r²SCAN can choose the wrong magnetic order in a metal."], "caution": "The crystal's structure or ground state is in some doubt; see the notes after the results.", "values": {"sites": {"Gd1": {"isomer_shift_mm_per_s": 0.39, "quadrupole_coupling_mm_per_s": 2.56, "Vzz_1e21_V_per_m2": 5.81, "asymmetry": 0.93, "Vzz_axis": "along b (towards a neighbouring Gd)"}, "Gd2": {"isomer_shift_mm_per_s": 0.31, "quadrupole_coupling_mm_per_s": 3.3, "Vzz_1e21_V_per_m2": 7.5, "asymmetry": 0.57, "Vzz_axis": "along a"}, "Gd3": {"isomer_shift_mm_per_s": 0.45, "quadrupole_coupling_mm_per_s": 0.39}, "Gd4": {"isomer_shift_mm_per_s": 0.31, "quadrupole_coupling_mm_per_s": 3.67, "Vzz_1e21_V_per_m2": 8.33, "asymmetry": 0.47, "Vzz_axis": "along b"}, "Gd5": {"isomer_shift_mm_per_s": 0.29, "quadrupole_coupling_mm_per_s": 1.47, "Vzz_1e21_V_per_m2": 3.33, "asymmetry": 0.6, "Vzz_axis": "at 72° to its shortest bond (to Ni)"}}, "mean_isomer_shift_mm_per_s": 0.34}, "structure": {"cell": {"a": 14.54, "b": 21.809, "c": 3.657}, "sites": [["Gd", "2a", 0, 0, 0], ["Gd", "4g", 0.3142, 0, 0], ["Gd", "4i", 0, 0.158, 0], ["Gd", "4i", 0, 0.3753, 0], ["Gd", "8p", 0.246, 0.1695, 0], ["Ni", "8q", 0.1529, 0.3981, 0.5], ["In", "2c", 0.5, 0, 0.5], ["In", "8q", 0.103, 0.2648, 0.5], ["In", "8q", 0.1512, 0.0698, 0.5]], "relaxed_in": "r²SCAN", "starting_structure": "a calculated one from the Materials Project"}, "ground_state": {"method": "r²SCAN", "program": "dft", "energy_above_hull_meV_per_atom": 0, "magnetic_order": "ferrimagnetic", "kind_of_order_is_decided_in_this_method": false}, "notes_on_the_results": {"notes": ["At Gd3, a coarser mesh of k-points changes the quadrupole coupling by 0.10 mm/s.", "So its gradient, in 10²¹ V/m², isn't given as a value: Vzz = +0.89 along a (towards a neighbouring Gd) and η = 0.49.", "No hyperfine field is given, since in our tests at Eu and Gd its contact part was 3 to 8 times the whole measured field.", "The remaining notes are on the crystal's structure and ground state.", "The magnetic order is undecided, since the lowest states are too close to rank with confidence."]}, "run_times": {"this_property": ["r²SCAN single point with electric field gradients, 2 runs (24 atoms, spin-polarised): 2.8 min (330 k-points) and 3.8 min (168 k-points) on 16 vCPUs."]}}